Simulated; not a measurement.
{"formula": "Lu", "space_group": "P6_3/mmc", "property": "a first look at the mean thermal expansion and, from orthorhombic up, each axis's", "method": {"name": "quasi-harmonic phonons in a learned potential, starting from the crystal as relaxed in r²SCAN", "program": "the learned potential PET-OMat", "settings": {"potential": "PET-OMat"}, "run_in": "PET-OMat", "by_quantity": ["bulk modulus: PET-OMat, Reuss's bound at 300 K, on a structure that the potential relaxed and DFT didn't", "Grüneisen parameter: PET-OMat, quasi-harmonic to first order, on a structure that the potential relaxed and DFT didn't, at 300 K", "heat capacity: PET-OMat, quasi-harmonic to first order, at constant pressure, on a structure that the potential relaxed and DFT didn't, at 300 K", "linear thermal expansion: PET-OMat, quasi-harmonic to first order, on a structure that the potential relaxed and DFT didn't, at 300 K; a mean over directions", "mean linear thermal expansion: PET-OMat, quasi-harmonic to first order, on a structure that the potential relaxed and DFT didn't; a mean over directions"], "in_general": "The potential, not DFT, relaxes the crystal, whose phonons are calculated with it pulled and pushed. Grüneisen's relation gives the expansion, at the volume of 0 K. A potential's phonons can change erratically with strain. Which axis expands most is often wrong. The potential gives the forces and stresses. Our own scripts relax the crystal and take its compliance and force constants by finite differences, phonopy interpolates those, and the scripts sum over the modes.", "caveats": ["This first-order formula was chosen here over the full quasi-harmonic one because it matched measured expansions better, and this crystal may have been among those compared."]}, "values": {"mean_linear_thermal_expansion_at_300_K_by_a_learned_potential_in_10⁻⁶/K": 10.2, "mean_linear_thermal_expansion_from_300_to_1000_K_by_a_learned_potential_in_10⁻⁶/K": 10.3, "mean_Grüneisen_parameter_at_300_K_by_a_learned_potential": 0.88, "thermal_pressure_coefficient_at_300_K_by_a_learned_potential_in_MPa/K": 1.21, "Reuss_bulk_modulus_at_300_K_by_a_learned_potential_in_GPa": "38.9 (and 39.8 at 0 K without vibrations)", "heat_capacity_at_constant_pressure_at_300_K_by_a_learned_potential_in_J/(K·mol_of_atoms)": 24.8, "thermal_expansion_along_a_at_300_K_by_a_learned_potential_in_10⁻⁶/K": 12.6, "thermal_expansion_along_b_at_300_K_by_a_learned_potential_in_10⁻⁶/K": 12.6, "thermal_expansion_along_c_at_300_K_by_a_learned_potential_in_10⁻⁶/K": 5.5}, "structure": {"cell": {"a": 3.475, "c": 5.603}, "sites": [["Lu", "2c", "1/3", "2/3", 0.25]], "relaxed_in": "r²SCAN", "starting_structure": "a measured one from the Crystallography Open Database"}, "notes_on_the_results": {"notes": ["Thermal expansion, quasi-harmonic to first order, in the learned potential PET-OMat, which learned PBE. The potential itself relaxed the crystal, to 29.55 Å³ per atom, and every value here is for that structure, which DFT didn't relax. The phonons are on a dense mesh, with the crystal pulled and pushed a little. The axes are those of its cell in P6_3/mmc, with a = 3.52 and c = 5.52 Å. The values along them are very unsure: the length of our pulls alone can part two equivalent directions by 10 × 10⁻⁶/K, as it did when hcp Zr was treated as orthorhombic. It leaves out electrons, spins, defects, melting and other changes of phase, and any anharmonicity beyond the modes' shift with strain. PET-OMat takes no spins as input, and learned mostly from parallel ones.", "At 300 K the mean linear coefficient is 10.2 × 10⁻⁶/K: 12.6 across c and 5.5 along c. The mean coefficient is 9.1 at 100 K, 10.0 at 200 K, 10.3 at 400 K, 10.3 at 500 K, 10.3 at 700 K, 10.4 at 1000 K and 10.4 at 1300 K, and averages 10.3 from 300 to 1000 K. The modes and the stiffness are kept as at 0 K, so a real crystal's coefficient usually rises further when hot.", "At 300 K the coefficient is the mean Grüneisen parameter, 0.88, times the heat capacity, 1.38 J/(K cm³), over three times the bulk modulus, 39.6 GPa by Reuss's bound, all at the volume that zero-point motion gives at 0 K. The first two multiply to the thermal pressure coefficient, by which the pressure rises at fixed volume: 1.21 MPa/K.", "The lowest third of the modes, at 54 cm⁻¹ on average, have a Grüneisen parameter of 0.45, and add 1.8 × 10⁻⁶/K to the mean coefficient. For the middle third (80 cm⁻¹) those are 0.88 and 3.4, and for the highest (100 cm⁻¹) 1.30 and 5.0.", "If the cell were held, the thermal pressure would grow by 1.33 across c and 0.98 along c, in MPa/K. The compliances that turn that into strain, at the volume of 0 K, are S₁₁ + S₁₂ = 12.6, S₁₃ = −4.26 and S₃₃ = 17.2 per TPa.", "Zero-point motion changes the static crystal's volume by +0.19%, and warming to 300 K by a further +0.76%. That takes the bulk modulus from the static crystal's 39.8 GPa to 38.9. The heat capacity at 300 K is 24.6 J/(K·mol of atoms) at constant volume, and 24.8 at constant pressure."], "on_the_method": {"caveats": ["The phonons are on a dense mesh, with the crystal pulled and pushed a little. The axes are those of its cell in P6_3/mmc, with a = 3.52 and c = 5.52 Å. The values along them are very unsure: the length of our pulls alone can part two equivalent directions by 10 × 10⁻⁶/K, as it did when hcp Zr was treated as orthorhombic. It leaves out electrons, spins, defects, melting and other changes of phase, and any anharmonicity beyond the modes' shift with strain."]}}, "run_times": {"this_calculation": ["The learned potential PET-OMat, relaxation (2 atoms): 12 s on 4 vCPUs (Intel Xeon).", "The learned potential PET-OMat, relaxation, and quasi-harmonic phonons in supercells (2-atom unit cell): 30 s on 4 vCPUs (Intel Xeon).", "Together these used 2.8 vCPU-minutes."]}}